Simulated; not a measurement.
{"title": "A matched pair for the selective deposition of Ru: Ru(EtCp)₂, with aniline as the inhibitor, on Ru(0001) and on fluorinated Si₃N₄", "precursor": "Ru(EtCp)₂ [bis(ethylcyclopentadienyl)ruthenium]", "inhibitor": "aniline", "co-reactant": "H₂ [hydrogen]", "series": ["Selective deposition: Ru(EtCp)₂ [bis(ethylcyclopentadienyl)ruthenium], after aniline, on two surfaces. The first is bare Ru(0001), and the second is each member in turn"], "method": "Plane-wave PAW DFT, on periodic slabs. Learned potentials quenched any glass and proposed the poses and paths, and r²SCAN+rVV10 refined the lowest, so it gives the structures, bond lengths and charges. The other functionals' energies are single points on those structures, with hybrids only where the slab has a gap. A lower pose or path may exist, and only a few sorts of first reaction were searched. On a layer those were up to three sorts at what is left of the surface, and one attack on the inhibitor.", "known_errors": "Such calculations failed our test of whether they predict a measured selectivity. A kinetic rule, which we fixed beforehand, turned their energies into a call of growth on one surface, on the other, or with no selectivity. It was right for 22 of 50 published cases (44%), where always saying “no selectivity” is right for 25. Of the 25 selective cases it got 6 and had 3 backwards, and it called 9 of the other 25 selective. Where all the functionals agreed it was right for 19 of 38. On 24 further cases it got 11, as does that same guess. This tests the slabs, the energies and that rule together, and says nothing of any one energy's accuracy. The simpler comparisons of rates that are given here weren't tested themselves, and neither they nor the methods' agreement should be read as a forecast of whether or where a film grows. Each surface is one small, ideal patch, which is taken to stay as it is. A rate is that of the most reactive site that was found, however scarce, so a face with few such sites can seem as reactive as one with many. Steps, grain boundaries, dirt, later reactions, the precursor's decomposition in the gas and the growth of nuclei are left out, so a ratio of first steps' rates isn't a film's selectivity. This method's transition states missed our check against measurements: r²SCAN+rVV10 put 18 of 19, mostly of small molecules on silicon and metals, lower against the gas than experiments do, and was off by 0.38 eV on average (76% of their mean size, or 3.7 decades in a rate at 250 °C), and rev-vdW-DF2 by 0.30 eV (59%). A second check judged r²SCAN+rVV10's mean errors by pass marks that we fixed beforehand. Its measurements are mostly of small molecules, and its desorptions mostly of weakly bound ones, near 200 K. The 55 free-energy barriers to desorption from metals were 22% off, mostly too high, which passes, but is no better than guessing one value for all (rev-vdW-DF2 was 30% off, mostly too low, and misses). Without Au and Ag r²SCAN+rVV10's error is 32%, which would miss. The 31 on bare oxides and graphite were 18% off, which passes (rev-vdW-DF2 was 29% off, and misses). The 20 prefactors of desorption were 1.5 decades off, mostly too high, which only just passes, but is no better than guessing one value for all. The 16 free-energy barriers to a first reaction on metals were 26% off, mostly too low, which misses (rev-vdW-DF2 was 26% off, mostly too low, and misses). The 14 free-energy barriers to a layer's decomposition on metals were 51% off, mostly too high, which misses, and is no better than guessing one value for all (rev-vdW-DF2 was 50% off, and misses). The worst was four times too high, in a perfect layer that left its fragments no free site, and 3 more layers gave no value. The 10 chances that a precursor reacts at a collision were 4.2 decades off, too high in 8, which misses, and is no better than guessing one value for all (rev-vdW-DF2 was 4.0 decades off, too high in 8, and misses). About half of those references are our estimates from the dose that saturates a face, whereas the calculation is for its best site. The 12 chances that H₂ or CH₄ reacts at a collision with a metal were 1.6 decades off, too high in 12, which passes (rev-vdW-DF2 was 1.0 decades off, too high in 10, and passes). The 43 full layers' densities were 27% off, which misses. On metals the outcome was right for 42 of 43 molecules that react on heating, and 18 of 27 that leave whole, which misses. Another 5 of its slowest cases hadn't ended. No rate was checked for a precursor of Mo, Ru or Hf, on a native oxide, or for any precursor on a layer. The fluorinated Si₃N₄ slab isn't in its lowest form. The values here count from the slab as it was prepared, unless they say otherwise.", "definitions": "Energies are electronic ones, in eV, with no zero-point term. A binding energy, a top and a reaction energy count from the surface and the molecule apart, and are negative where they lie lower. A reaction's top is its highest saddle, or what stands in for one, and its products may lie higher still. Its barrier is that top above the whole molecule's bound state, as it's given. No barrier was searched between that state and the gas or a path's start, so the desorption barrier is taken as the binding's size. A reaction's values are those of the site where its path was followed, and its product may lie lower at another. A table of the fastest reaction's rates takes each method's own fastest at each temperature. But on a layer each reaction's way in from the gas was followed too, and gives the top where it's the harder step. A layer's loss counts from the intact layer, with any co-reactant apart. It's that of one of the better-held molecules, so a weaker one may go sooner, and the last ones later. A method that has no value for it is given r²SCAN+rVV10's in the fates. Those and the uptakes are a freshly dosed layer's, before any co-reactant. A star marks what is bound to the surface, and ·H a molecule or ligand that has taken up a hydrogen.", "rates": {"about": "Rates are by transition-state theory, from each named method's energies on r²SCAN+rVV10's structures, with a value for each temperature. The spread is the range of the methods' logarithms. rev-vdW-DF2 and optB88-vdW are close kin, so their agreement shows little. Gases are ideal, with their translation, rigid rotation, symmetry number and spin. Calculated vibrations are r²SCAN+rVV10's harmonic ones, of the whole molecule and of the surface's light atoms that it engages. A small imaginary one counts as real, and any under 50 cm⁻¹ is raised to that. Estimated vibrations come from a rule of ours, which turns a gas's rigid motions into soft vibrations and is fitted to calculated ones, so their prefactors are only typical ones. On 919 calculated states, most of them outside that fit, it misses the free energy's thermal part by 12% on average (about 13-fold in a rate at 280 °C), and by far more with bulky ligands, so it's shifted to match a like calculated state where there is one. For a bulky precursor that is bonded or reacting on an insulator's layer, that shift instead comes from fits of ours to how tightly its structure is held, made on about 4,000 calculated states. With each face left out in turn, they miss those states' thermal part by 5% on average (about threefold in a rate at 250 °C). They're less sure in the most crowded states, and at a top that is no saddle. On a conductor's layer the same fits are used, and are less sure, since they were made on insulators. They're corrected there by half of their mean miss on the clean face, for that precursor or else for others. Every site is taken to cover 0.2 nm², to match the calculated one, to ignore its neighbours and to trap each molecule that strikes it while it's empty. Desorption follows from that by detailed balance. “At once” marks a constant over kT/h, about 10¹³ s⁻¹, where this theory fails and no spread is given. A reaction's rate is how fast an unreacted site is converted for good, if that were its only reaction. A product can fall back until its by-product leaves, or until a further step uses it up, which is assumed to take a second. Only the time that a site spends unreacted is counted, so a rate can exceed that step's. A layer's group that leaves as a molecule counts as lost only once it's in the gas. An H atom that splits off an arriving molecule on a metal is assumed not to return. The rate includes the wait for a molecule, so it can't exceed the collisions, and methods that all reach that limit may still differ on the barrier. Tunnelling, other conformers and a weakly bound molecule's free gliding are left out, so the spread isn't the whole error. These are single steps on an ideal face, and not rates of growth.", "celsius": [150, 250, 350], "pressures_Pa": {"precursor": 10, "inhibitor": 100, "co-reactant": 100}}, "surfaces": {"Ru(0001)": {"is": "bare Ru(0001)", "work_function_eV": {"r²SCAN+rVV10": 5.15}}, "fluorinated Si₃N₄": {"is": "amorphous Si₃N₄ with 4.3 F and 4.3 NH per nm²", "note": "This is one patch of 1.2 nm² of one glass, whose sites differ from each other and from other patches'. Its top has tetrahedra that share an edge, which may be unusually reactive.", "slab's_band_edges_from_the_vacuum_eV": {"r²SCAN+rVV10": {"highest_filled": -6.24, "lowest_empty": -2.17}, "HSE06-D3(BJ)": {"highest_filled": -6.92, "lowest_empty": -1.94}}}}, "precursor_on_the_clean_surfaces": {"Ru(0001)": {"cell": "1.01 nm², 64 atoms before the gas, 3×3 k-points and 510 eV", "doubts": ["Some of these results are doubtful; see the notes after them."], "whole_molecule": {"held_by": "3 bonds between its Ru and the face's Ru and 5 bonds between its C and the face's Ru", "shortest_distances_Å": {"its Ru to the face's Ru": 2.56, "its C to the face's Ru": 2.14}, "its_most_stretched_bond": "Ru–C, by 114%", "bader_charge_of_the_bound_molecule_e": -0.38, "binding_energy_eV": {"r²SCAN+rVV10": -3.15, "rev-vdW-DF2": -2.7, "optB88-vdW": -2.62, "spread": "0.53 eV (17%)"}, "vibrations": "calculated", "desorption": {"log10_prefactor_per_second_at_250_C": 18.1, "log10_rate_constant_per_second": {"r²SCAN+rVV10": [-20.3, -13.0, -8.0], "rev-vdW-DF2": [-15.0, -8.6, -4.3], "optB88-vdW": [-14.0, -7.9, -3.7], "spread": [6.3, 5.1, 4.3]}}}, "fastest_reaction_by_r²SCAN+rVV10_at_250_C": {"equation": "Ru(EtCp)₂ → C₁₄H₁₇Ru* + H*, by C–H scission", "doubts": ["Its top is the highest structure on the lowest way through all that DFT's search calculated, and may be no true saddle.", "Some of these results are doubtful; see the notes after them."], "sort": "scission of one of its C–H bonds", "lengths_at_its_top_Å": {"C–H, parting": 1.44}, "bader_charge_of_the_gas's_atoms_at_its_end_e": -0.59, "barrier_eV": {"r²SCAN+rVV10": 0.21, "rev-vdW-DF2": 0.18, "optB88-vdW": 0.22, "spread": "0.04 eV (19%)"}, "reaction_energy_eV": {"r²SCAN+rVV10": -3.94, "rev-vdW-DF2": -3.44, "optB88-vdW": -3.31, "spread": "0.63 eV (16%)"}, "vibrations": "calculated", "log10_prefactor_per_second_at_250_C": 13.0, "notes_on_the_results": {"doubts": ["An approximate top stands in for its transition state, so its rate is rough.", "On its path the molecule comes near its periodic image, so the values include that contact."]}}, "log10_rate_of_the_fastest_reaction_per_site_per_second": {"r²SCAN+rVV10": [4.2, 4.1, 4.1], "rev-vdW-DF2": [4.2, 4.1, 4.1], "optB88-vdW": [4.2, 4.1, 4.1], "spread": [0.0, 0.0, 0.0]}, "other_reactions": [{"equation": "Ru(EtCp)₂ → Ru(EtCp)* + EtCp*", "no_result": "DFT followed it, but its top, its product or its rate was unsound, so its values are left out. As calculated it wasn't clearly faster than those that are given, though it might be."}], "notes_on_the_results": {"doubts": ["The bound molecule comes within 2.3 Å of its periodic image, so its energy includes that contact.", "The bound molecule has a bond far longer than in the gas (Ru–C, by 114%), so it's only loosely called whole. Its binding, and the barriers that count from it, are those of a molecule that has already opened or partly come apart."]}}, "fluorinated Si₃N₄": {"cell": "1.16 nm², 95 atoms before the gas, 1×1 k-points and 570 eV", "doubts": ["Some of these results are doubtful; see the notes after them."], "whole_molecule": {"held_by": "no bond or hydrogen bond, going by distances", "shortest_distances_Å": {"its H to the face's F": 2.35}, "bader_charge_of_the_bound_molecule_e": 0.03, "binding_energy_eV": {"r²SCAN+rVV10": -0.87, "rev-vdW-DF2": -0.76, "optB88-vdW": -1.07, "HSE06-D3(BJ)": -1.0, "ωB97M-V": -0.98, "spread": "0.31 eV (36%)"}, "vibrations": "calculated", "desorption": {"log10_prefactor_per_second_at_250_C": 17.3, "log10_rate_constant_per_second": {"r²SCAN+rVV10": [8.2, 10.0, 11.1], "rev-vdW-DF2": [9.5, 11.0, 12.0], "optB88-vdW": [5.8, 8.0, 9.5], "HSE06-D3(BJ)": [6.7, 8.8, 10.1], "ωB97M-V": [6.9, 8.9, 10.2], "spread": [3.7, 3.0, 2.5]}}}, "fastest_reaction_by_r²SCAN+rVV10_at_250_C": {"equation": "N–H* + Ru(EtCp)₂ → N–Ru(EtCp)* + EtCpH", "sort": "exchange of its EtCp with the face's N–H", "lengths_at_its_top_Å": {"N–H, parting": 1.38, "H–C, forming": 1.33, "Ru–N, forming": 2.18}, "barrier_eV": {"r²SCAN+rVV10": 2.55, "rev-vdW-DF2": 2.46, "optB88-vdW": 2.45, "HSE06-D3(BJ)": 2.71, "ωB97M-V": 2.9, "spread": "0.45 eV (18%)"}, "reaction_energy_with_the_by_product_in_the_gas_eV": {"r²SCAN+rVV10": 2.42, "rev-vdW-DF2": 2.34, "optB88-vdW": 2.11, "HSE06-D3(BJ)": 2.35, "ωB97M-V": 2.48, "spread": "0.37 eV (15%)"}, "desorption_barrier_of_the_by_product_eV": {"r²SCAN+rVV10": 1.8, "rev-vdW-DF2": 1.72, "optB88-vdW": 1.8, "HSE06-D3(BJ)": 1.68, "ωB97M-V": 1.73, "spread": "0.12 eV (7%)"}, "vibrations": "calculated", "log10_prefactor_per_second_at_250_C": 12.9}, "log10_rate_of_the_fastest_reaction_per_site_per_second": {"r²SCAN+rVV10": [-22.8, -17.8, -14.3], "rev-vdW-DF2": [-22.2, -17.2, -14.0], "optB88-vdW": [-19.1, -14.8, -11.8], "HSE06-D3(BJ)": [-22.4, -17.3, -14.1], "ωB97M-V": [-23.9, -18.8, -15.7], "spread": [4.8, 4.0, 3.9]}, "other_reactions": [{"equation": "Ru(EtCp)₂ → Ru(EtCp)* + EtCp*, opening one of the face's Si–N bonds", "r²SCAN+rVV10": {"reaction_energy_eV": 1.86}, "notes_on_the_results": {"doubts": ["At 250 °C its product mostly falls back."]}}], "notes_on_the_results": {"doubts": ["The bound molecule comes within 2.4 Å of its periodic image, so its energy includes that contact."]}}}, "inhibitor_on_the_clean_surfaces": {"Ru(0001)": {"cell": "1.01 nm², 64 atoms before the gas, 3×3 k-points and 510 eV", "whole_molecule": {"held_by": "3 bonds between its C and the face's Ru and 1 bond between its N and the face's Ru", "shortest_distances_Å": {"its C to the face's Ru": 2.15, "its N to the face's Ru": 2.21}, "its_most_stretched_bond": "C–C, by 4%", "bader_charge_of_the_bound_molecule_e": -0.29, "binding_energy_eV": {"r²SCAN+rVV10": -3.48, "rev-vdW-DF2": -3.03, "optB88-vdW": -2.75, "spread": "0.73 eV (21%)"}, "vibrations": "calculated", "desorption": {"log10_prefactor_per_second_at_250_C": 19.0, "log10_rate_constant_per_second": {"r²SCAN+rVV10": [-22.2, -14.3, -8.9], "rev-vdW-DF2": [-16.8, -10.0, -5.3], "optB88-vdW": [-13.5, -7.2, -3.0], "spread": [8.7, 7.1, 5.9]}}}, "fastest_reaction_by_r²SCAN+rVV10_at_250_C": {"equation": "aniline → NHPh* + H*, by N–H scission", "doubts": ["Some of these results are doubtful; see the notes after them."], "sort": "scission of its N–H bond", "lengths_at_its_top_Å": {"N–H, parting": 1.45}, "bader_charge_of_the_gas's_atoms_at_its_end_e": -1.01, "barrier_eV": {"r²SCAN+rVV10": 0.95, "rev-vdW-DF2": 0.91, "optB88-vdW": 0.94, "spread": "0.04 eV (4%)"}, "top_eV": {"r²SCAN+rVV10": -2.53, "rev-vdW-DF2": -2.12, "optB88-vdW": -1.8, "spread": "0.73 eV (29%)"}, "vibrations": "calculated and estimated", "log10_prefactor_per_second_at_250_C": 13.3, "notes_on_the_results": {"doubts": ["By r²SCAN+rVV10 at 250 °C its H could return within a second, so its rate holds only if that H is carried off.", "Its reaction energy is that of a lower form of the product, to which no way was calculated."]}}, "log10_rate_of_the_fastest_reaction_per_site_per_second": {"r²SCAN+rVV10": [4.1, 5.3, 5.3], "rev-vdW-DF2": [4.6, 5.3, 5.3], "optB88-vdW": [4.2, 5.3, 5.3], "spread": [0.5, 0.0, 0.0]}, "other_reactions": [{"equation": "aniline → C₆H₆N* + H*, by C–H scission", "r²SCAN+rVV10": {"top_eV": -2.55}}]}, "fluorinated Si₃N₄": {"cell": "1.16 nm², 95 atoms before the gas, 1×1 k-points and 570 eV", "whole_molecule": {"held_by": "1 bond between its N and the face's Si and 1 hydrogen bond between its H and the face's N", "shortest_distances_Å": {"its N to the face's Si": 2.12, "its H to the face's N": 2.03}, "its_most_stretched_bond": "N–C, by 3%", "bader_charge_of_the_bound_molecule_e": 0.05, "binding_energy_eV": {"r²SCAN+rVV10": -0.92, "rev-vdW-DF2": -0.84, "optB88-vdW": -0.98, "HSE06-D3(BJ)": -1.01, "ωB97M-V": -0.98, "spread": "0.17 eV (18%)"}, "vibrations": "calculated", "desorption": {"log10_prefactor_per_second_at_250_C": 18.4, "log10_rate_constant_per_second": {"r²SCAN+rVV10": [9.0, 10.8, 12.0], "rev-vdW-DF2": [9.9, 11.6, 12.6], "optB88-vdW": [8.2, 10.2, 11.5], "HSE06-D3(BJ)": [7.9, 9.9, 11.2], "ωB97M-V": [8.3, 10.2, 11.5], "spread": [2.0, 1.7, 1.4]}}}, "fastest_reaction_by_r²SCAN+rVV10_at_250_C": {"equation": "aniline → NHPh* + H*, by N–H scission, opening one of the face's Si–N bonds", "sort": "scission of its N–H bond", "lengths_at_its_top_Å": {"N–H, parting": 1.02, "N–Si, parting": 2.44, "H–N, forming": 2.11, "N–Si, forming": 1.94}, "bader_charge_of_the_gas's_atoms_at_its_end_e": -0.34, "barrier_eV": {"r²SCAN+rVV10": 1.13, "rev-vdW-DF2": 1.06, "optB88-vdW": 1.12, "HSE06-D3(BJ)": 1.16, "ωB97M-V": 1.17, "spread": "0.11 eV (10%)"}, "top_eV": {"r²SCAN+rVV10": 0.21, "rev-vdW-DF2": 0.22, "optB88-vdW": 0.13, "HSE06-D3(BJ)": 0.15, "ωB97M-V": 0.19, "spread": "0.09 eV (43%)"}, "vibrations": "calculated", "log10_prefactor_per_second_at_250_C": 12.8}, "log10_rate_of_the_fastest_reaction_per_site_per_second": {"r²SCAN+rVV10": [-4.0, -3.3, -3.5], "rev-vdW-DF2": [-4.1, -3.6, -4.7], "optB88-vdW": [-3.0, -2.6, -3.3], "HSE06-D3(BJ)": [-3.3, -2.7, -3.1], "ωB97M-V": [-3.7, -3.1, -3.2], "spread": [1.1, 1.0, 1.6]}, "other_reactions": [{"equation": "F* + aniline → NHPh* + HF", "r²SCAN+rVV10": {"top_eV": 0.68, "reaction_energy_with_the_by_product_in_the_gas_eV": 0.81}}]}}, "inhibitor_layers": {"Ru(0001)": {"form": "a layer of C₆H₆N from aniline, held by N–Ru and C–Ru bonds (aniline → C₆H₆N* + ½ H₂)", "molecules_in_the_cell": 3, "molecules_per_nm2": 1.9, "height_Å": 2.6, "bonds_to_the_face": {"N–Ru": {"for_each_molecule": 1.0, "mean_Å": 2.14}, "C–Ru": {"for_each_molecule": 4.7, "mean_Å": 2.28}}, "share_of_the_face_hidden_from_above": 0.74, "widest_opening_from_above_Å": 3.6, "widest_opening_with_one_missing_Å": 6.8, "energy_of_adding_the_first_eV": {"r²SCAN+rVV10": -2.85, "rev-vdW-DF2": -2.47, "optB88-vdW": -2.26, "spread": "0.59 eV (21%)"}, "loss_by_H₂": {"equation": "C₆H₆N* + H₂ → aniline + H*", "doubts": ["Some of these results are doubtful; see the notes after them."], "top_eV": {"rev-vdW-DF2": -0.07, "optB88-vdW": 0.04}, "note": "In r²SCAN+rVV10 its top is crossed far faster than this, and the rate is set by the escape of what leaves.", "reaction_energy_with_the_by_product_adsorbed_eV": {"rev-vdW-DF2": -0.86, "optB88-vdW": -0.77}, "reaction_energy_with_the_by_product_in_the_gas_eV": {"r²SCAN+rVV10": 1.84, "rev-vdW-DF2": 1.58, "optB88-vdW": 1.45, "spread": "0.39 eV (21%)"}, "vibrations": "calculated", "log10_rate_per_molecule_per_second": {"r²SCAN+rVV10": [-14.5, -9.3, -6.3], "rev-vdW-DF2": [-10.7, -6.8, -4.2], "optB88-vdW": [-9.2, -5.6, -3.2], "spread": [5.3, 3.7, 3.1]}, "notes_on_the_results": {"doubts": ["The layer is crowded, in that its weakest molecule gains 0.5 eV less than a lone one in r²SCAN+rVV10. Any one molecule's loss can relieve that, so a fast loss may only thin the layer."]}}}, "fluorinated Si₃N₄": {"form": "a layer of C₆H₆N and H from aniline, held by N–Si bonds, in which each molecule has opened one of the face's own bonds (aniline → C₆H₆N* + H*)", "molecules_in_the_cell": 4, "molecules_per_nm2": 3.4, "height_Å": 5.1, "bonds_to_the_face": {"N–Si": {"for_each_molecule": 1.2, "mean_Å": 1.73}}, "hydrogen_bonds": {"the face's N–H to its N": {"for_each_molecule": 0.2, "mean_Å": 2.06}}, "share_of_the_face_hidden_from_above": 0.86, "widest_opening_from_above_Å": 1.9, "widest_opening_with_one_missing_Å": 3.8, "face's_protons_left_in_the_cell": {"N–H": 9}, "energy_of_adding_the_first_eV": {"r²SCAN+rVV10": -1.58, "rev-vdW-DF2": -1.33, "optB88-vdW": -1.51, "HSE06-D3(BJ)": -1.66, "ωB97M-V": -1.62, "spread": "0.33 eV (21%)"}, "notes_on_the_results": {"doubts": ["By r²SCAN+rVV10 this form wouldn't be taken up in 100 s at 100 Pa and then stay for a second, between 100 and 300 °C, so the layer may not form."]}}}, "precursor_on_a_full_layer": {"Ru(0001)": {"cell": "1.57 nm², with 139 atoms in the slab and its layer, 2×2 k-points and a cutoff of 510 eV", "not_searched": ["No further reaction was searched, since in the learned potential the precursor reacts freely with the face itself."], "whole_molecule": {"held_by": "no bond or hydrogen bond, going by distances", "shortest_distances_Å": {"its H to the face's Ru": 2.76}, "height_of_its_Ru_above_the_undisturbed_layer's_highest_heavy_atom_Å": 3.2, "bader_charge_of_the_bound_molecule_e": -0.05, "binding_energy_eV": {"r²SCAN+rVV10": -1.04, "rev-vdW-DF2": -0.87, "optB88-vdW": -1.16, "spread": "0.29 eV (28%)"}, "vibrations": "estimated", "desorption": {"log10_prefactor_per_second_at_250_C": 18.2, "log10_rate_constant_per_second": {"r²SCAN+rVV10": [7.2, 9.3, 10.8], "rev-vdW-DF2": [9.2, 11.0, 12.1], "optB88-vdW": [5.8, 8.2, 9.8], "spread": [3.4, 2.8, 2.3]}}}, "fastest_reaction_by_r²SCAN+rVV10_at_250_C": {"equation": "Ru(EtCp)₂ → C₁₄H₁₇Ru* + H*, by C–H scission", "doubts": ["Some of these results are doubtful; see the notes after them."], "sort": "scission of one of its C–H bonds", "lengths_at_its_top_Å": {"C–H, parting": 1.45}, "barrier_eV": {"r²SCAN+rVV10": 0.27, "rev-vdW-DF2": 0.42, "optB88-vdW": 0.59, "spread": "0.32 eV (119%)"}, "top_eV": {"r²SCAN+rVV10": -0.77, "rev-vdW-DF2": -0.44, "optB88-vdW": -0.57, "spread": "0.33 eV (43%)"}, "reaction_energy_eV": {"r²SCAN+rVV10": -1.58, "rev-vdW-DF2": -1.19, "optB88-vdW": -1.29, "spread": "0.39 eV (25%)"}, "vibrations": "estimated", "log10_prefactor_per_second_at_250_C": 12.8, "notes_on_the_results": {"doubts": ["By r²SCAN+rVV10 at 250 °C its H could return within a second, so its rate holds only if that H is carried off."]}}, "log10_rate_of_the_fastest_reaction_per_site_per_second": {"r²SCAN+rVV10": [4.2, 4.1, 4.1], "rev-vdW-DF2": [4.1, 3.7, 3.0], "optB88-vdW": [4.2, 4.1, 3.8], "spread": [0.1, 0.4, 1.1]}}, "fluorinated Si₃N₄": "It wasn't calculated, since this layer isn't shown to stay at any of these temperatures, by any of the methods."}, "precursor_on_a_layer_with_one_molecule_missing": {"Ru(0001)": {"cell": "1.57 nm², with 126 atoms in the slab and its layer, 2×2 k-points and a cutoff of 510 eV", "not_searched": ["No further reaction was searched, since in the learned potential the precursor reacts freely with the face itself."], "whole_molecule": {"held_by": "bonding of its Ru to the face's Ru and bonding of its C to the face's Ru", "shortest_distances_Å": {"its C to the face's Ru": 2.17, "its Ru to the face's Ru": 2.52}, "height_of_its_Ru_above_the_undisturbed_layer's_highest_heavy_atom_Å": 0.0, "bader_charge_of_the_bound_molecule_e": -0.59, "binding_energy_eV": {"r²SCAN+rVV10": -1.99, "rev-vdW-DF2": -1.62, "optB88-vdW": -1.64, "spread": "0.37 eV (19%)"}, "vibrations": "estimated", "desorption": {"log10_prefactor_per_second_at_250_C": 19.0, "log10_rate_constant_per_second": {"r²SCAN+rVV10": [-4.4, 0.1, 3.1], "rev-vdW-DF2": [0.0, 3.7, 6.1], "optB88-vdW": [-0.2, 3.5, 6.0], "spread": [4.4, 3.6, 3.0]}}}, "fastest_reaction_by_r²SCAN+rVV10_at_250_C": {"equation": "Ru(EtCp)₂ → C₁₄H₁₇Ru* + H*, by C–H scission", "sort": "scission of one of its C–H bonds", "lengths_at_its_top_Å": {"C–H, parting": 1.45}, "barrier_eV": {"r²SCAN+rVV10": 0.37, "rev-vdW-DF2": 0.4, "optB88-vdW": 0.53, "spread": "0.16 eV (43%)"}, "top_eV": {"r²SCAN+rVV10": -1.63, "rev-vdW-DF2": -1.22, "optB88-vdW": -1.11, "spread": "0.52 eV (32%)"}, "reaction_energy_eV": {"r²SCAN+rVV10": -2.4, "rev-vdW-DF2": -1.94, "optB88-vdW": -1.83, "spread": "0.57 eV (24%)"}, "vibrations": "estimated", "log10_prefactor_per_second_at_250_C": 12.6}, "log10_rate_of_the_fastest_reaction_per_site_per_second": {"r²SCAN+rVV10": [4.2, 4.1, 4.1], "rev-vdW-DF2": [4.2, 4.1, 4.1], "optB88-vdW": [4.2, 4.1, 4.1], "spread": [0.0, 0.0, 0.0]}}, "fluorinated Si₃N₄": "It wasn't calculated, since this layer isn't shown to stay at any of these temperatures, by any of the methods."}, "comparison": {"about": "These are calculated steps on ideal slabs, and no forecast of whether or where a film grows, even where the methods agree. A rule that we built on such steps called 22 of 50 published cases of selective deposition rightly (44%), where always saying “no selectivity” gets 25. What follows comes from the same states as the rates above. The precursor's uptake is how often an empty site gains it for at least a second. Where the bound molecule stays that long, every collision is assumed to count, less any that a calculated saddle before that state turns back. Otherwise it's the collisions times the chance of its likeliest reaction that leaves its central atom there. It has a range where a product can fall back or carry that atom off, or where the whole molecule, if it ignored its neighbours, would fill most sites but leaves within a second, as the further step that uses that state up takes a second or no time. Where r²SCAN+rVV10 has a by-product leave within that second, its calculated exit is the further step, and gives no range. By our own criterion the inhibitor stays where a lone molecule takes the layer's form within 100 s at 100 Pa, and then can't return to the gas within a second. A form that loses an H to a metal, or an acidic one to a bare metallic nitride's N or a metal's adsorbed O (whose hop to the metal is assumed), stays instead unless it's over 0.2 eV uphill in free energy, with that H adsorbed or gone as H₂ at 0.1 Pa, and always where we lack the H's energy. The layer is then taken to be complete, unless heat removes one of its molecules, or takes one over the top of a scission on a metal (other than a β hydrogen's), within a second, which may only thin it, and the precursor then has no rate. Nor has it where a form that wouldn't last crosses such a top, or loses one of two fragments other than H, sooner than it returns to the gas. Otherwise, where no form stays the surface is taken to be clean, though a few molecules may still break there, and where only another form does, whose layer wasn't calculated, the precursor has no rate. A layer is full by our own cut-off on what a further molecule gains, and a missing molecule's site is as it was before the inhibitor came. Further bonds, cross-links and reactions of a molecule's leftover ligands are left out, and only a few sorts of loss were searched. A form that has given off a by-product is assumed not to return, though on a hydroxylated oxide it might, by taking a neighbouring OH's proton.", "the_inhibitor's_fate": {"Ru(0001)": {"note": "These leave out its decomposition, which has no calculated rate.", "r²SCAN+rVV10": ["stays unless it decomposes", "stays unless it decomposes", "stays unless it decomposes"], "rev-vdW-DF2": ["stays unless it decomposes", "stays unless it decomposes", "stays unless it decomposes"], "optB88-vdW": ["stays unless it decomposes", "stays unless it decomposes", "stays unless it decomposes"]}, "fluorinated Si₃N₄": {"r²SCAN+rVV10": ["reacts too slowly to stay", "reacts too slowly to stay", "reacts too slowly to stay"], "rev-vdW-DF2": ["reacts too slowly to stay", "reacts too slowly to stay", "doesn't stay"], "optB88-vdW": ["reacts too slowly to stay", "reacts too slowly to stay", "doesn't stay"], "HSE06-D3(BJ)": ["reacts too slowly to stay", "reacts too slowly to stay", "reacts too slowly to stay"], "ωB97M-V": ["reacts too slowly to stay", "reacts too slowly to stay", "reacts too slowly to stay"]}}, "log10_of_the_precursor's_uptake_on_Ru(0001)_over_that_on_fluorinated Si₃N₄": {"without the inhibitor": {"r²SCAN+rVV10": ["24.2 to 27.0", 22.0, 18.4], "rev-vdW-DF2": ["24.3 to 26.4", 21.3, 18.1], "optB88-vdW": ["20.5 to 23.3", 19.0, 15.9], "spread": [3.8, 3.0, 2.5]}}, "at_250_C": {"the inhibitor": "By r²SCAN+rVV10, on Ru(0001) the inhibitor stays unless it decomposes, and on fluorinated Si₃N₄ it reacts too slowly to stay. On Ru(0001) one more molecule would still lower the free energy, by about 0.2 eV, so a real layer may be denser, and may block better. On Ru(0001) no rate is given for the layer's loss by heat. On fluorinated Si₃N₄ the inhibitor would react in about 10^3.3 s, so a longer dose or a slightly lower barrier would leave some of it. The film's own surface is like Ru(0001), so in this model further doses of the inhibitor would fare on the film as they do there.", "without the inhibitor": "By r²SCAN+rVV10, on Ru(0001) the precursor binds by 3.2 eV and stays, and is assumed to be taken up at every collision, which is an upper limit, as any barrier on its way in is left out. On Ru(0001) its bound state already has a bond far longer than in the gas, and so is partly reacted. On fluorinated Si₃N₄ the precursor is taken up by reacting (N–H* + Ru(EtCp)₂ → N–Ru(EtCp)* + EtCpH), at under 10^-10 s⁻¹. Its calculated uptake is at least tenfold faster on Ru(0001) by all 3 methods."}}, "run_times": {"about": "Measured hours of all the calculations that this pair draws on, most of which other records share. A card is a GPU.", "programs": ["dft", "dft", "PET-MAD-S 1.6.0", "simple-dftd3 1.7"], "r²SCAN+rVV10": {"core_hours": 1570.38, "card_hours": 0.26}, "rev-vdW-DF2": {"core_hours": 150.54}, "optB88-vdW": {"core_hours": 155.33}, "HSE06-D3(BJ)": {"core_hours": 41.4}, "ωB97M-V": {"core_hours": 105.16}, "searches, and other runs": {"core_hours": 607.37, "card_hours": 0.3}}}